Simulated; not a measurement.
{"formula": "Cs2TlI5", "space_group": "I4mm", "property": "effective masses", "method": {"name": "r²SCAN+rVV10 without spin–orbit coupling or phonons, as the bare bands' conductivity masses, averaged over each edge's carriers at 300 K", "program": "The DFT code and BoltzTraP2 26.3.1", "known_error": "In our tests against HSE06 with spin–orbit coupling, r²SCAN's mean masses were 8% off for the electrons of 12 semiconductors and 13% off for the holes of nine, which were mostly too light."}, "notes": ["A carrier's mass is the harmonic mean over directions.", "The distance to the next band is the least at one k-point, among the states within 0.1 eV of the edge.", "Spin–orbit coupling on its heavy atoms can change the masses markedly.", "Coordinates of k are in the reciprocal axes of the conventional cell."], "caution": "The crystal's structure or ground state is in some doubt; see the notes after the results.", "structure": {"cell": {"a": 8.732, "c": 10.544}, "sites": [["Cs", "4b", 0, 0.5, 0], ["Tl", "2a", 0, 0, 0.2011], ["I", "2a", 0, 0, 0.9331], ["I", "8c", 0.2343, 0.2343, 0.2544]], "relaxed_in": "r²SCAN+rVV10", "starting_structure": "a calculated one from the Alexandria database"}, "values": {"electron_mass_mₑ": 0.32, "electron_masses_by_direction_mₑ": {"in the ab plane": 0.26, "along c": 0.56}, "electron_density_of_states_mass_mₑ": 0.31, "effective_density_of_conduction_states_at_300_K_per_cm3": 4.3e+18, "conduction_bottom_at": "Γ", "distance_to_the_next_conduction_band_eV": 3.04, "hole_mass_mₑ": 1.2, "hole_masses_by_direction_mₑ": {"in the ab plane": 0.85, "along c": 6.5}, "hole_density_of_states_mass_mₑ": 4.2, "effective_density_of_valence_states_at_300_K_per_cm3": 2.2e+20, "valence_top_at": "near k = (0.33, 0, 0.05)", "distance_to_the_next_valence_band_eV": 0.28}, "ground_state": {"method": "r²SCAN+rVV10", "program": "dft", "energy_above_hull_meV_per_atom": 54, "magnetic_order": "none"}, "notes_on_the_results": {"notes": ["The remaining notes are on the crystal's structure and ground state.", "At its size, the gap in r²SCAN+rVV10 is typically 20 to 40% too narrow, by our tests, and can be under half the real one."]}, "run_times": {"this_property": ["r²SCAN+rVV10 single point with band energies, 2 runs (8 atoms, 75 k-points): 23 s (bands at 18 k-points) and 23 s (bands at 1 k-point) on 4 vCPUs (Intel Xeon).", "r²SCAN+rVV10 single point with band energies, 5 runs (8 atoms, 75 k-points): from 25 s (bands at 136 k-points) to 41 s (bands at 320 k-points) on 16 vCPUs, summing to 2.7 min.", "BoltzTraP2, band interpolation and Boltzmann transport (8 atoms, 5 bands, 493 irreducible k-points): 7 s on 4 vCPUs (AMD EPYC).", "Together these used 47 vCPU-minutes."]}}